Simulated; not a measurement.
{"formula": "Na2Cr2AsSe6", "space_group": "C2/m", "property": "relaxed structure and formation energy", "method": {"name": "r²SCAN", "program": "dft", "known_error": "On compounds other than oxides and halides in our tests, it missed measured formation enthalpies by 0.06 eV per atom and volumes by 1.6% on average. Its competing phases and elements may have used any of our builds. Put on one zero, their energies agreed within 0.13 meV per atom in nine of ten, but about one magnetic run in fifty ended in another state."}, "notes": ["A learned potential took the relaxation's first steps, and DFT finished it. No distortion of lower symmetry was looked for, except any that an order of spins or orbitals brings, so the crystal may be unstable against one.", "The hull is built from a list of measured and predicted phases of these elements, in the same method. Most of those were relaxed by a learned potential and then loosely by DFT, which in a few left the potential's cell as it was.", "In our tests the cohesive energies of 22 transition metals missed by 0.4 eV per atom on average, and a compound carries its elements' errors in proportion.", "A label such as Se1 counts that element's sites, in the structure's order.", "Our list of phases has no other structure of this formula, so none was compared.", "r²SCAN can choose the wrong magnetic order, or give one to a crystal that really has none."], "caution": "Some of these results are doubtful; see the notes after them.", "values": {"formation_energy_eV_per_atom": -0.821, "energy_above_hull_meV_per_atom": 14, "cohesive_energy_eV_per_atom": 3.29, "band_gap_eV": 0.33, "gap_is_direct": false, "least_direct_gap_eV": 0.67, "density_g_per_cm3": 4.62, "volume_Å3_per_atom": 22.81, "magnetic_order": "ferromagnetic", "kind_of_order_is_decided_in_this_method": false, "net_moment_μB_per_formula_unit": 5.0, "dimensions_of_bonding": 3, "is_polar": false, "nearest_neighbours_Å": {"Cr–Se": 2.53, "As–Se": 2.61, "Na–Se": 2.99}, "neighbours": {"Na": "6 Se (4 at 2.99 and 2 at 3.00 Å) [NaSe₆ octahedron, angles 76 to 105°]", "Cr": "6 Se (2 at 2.53, 2 at 2.54 and 2 at 2.55 Å) [CrSe₆ octahedron, angles 85 to 93°]", "As": "6 Se at 2.61 Å [AsSe₆ octahedron, angles 86 to 94°]", "Se1": "2 Cr at 2.55 Å, 1 As at 2.61 Å and 2 Na at 3.00 Å", "Se2": "2 Cr at 2.53 and 2.54 Å, 1 As at 2.61 Å and 2 Na at 2.99 Å"}, "shortest_distances_of_other_pairs_Å": {"Na–Na": 3.65, "Cr–Cr": 3.71}, "lowest_mixture_of_other_formulas": [{"formula": "NaCrSe2", "space_group": "R-3m", "share_of_atoms": 0.727, "formation_energy_eV_per_atom": -1.105, "structure_is_from": "the Materials Project"}, {"formula": "As2Se3", "space_group": "P2_1/c", "share_of_atoms": 0.227, "formation_energy_eV_per_atom": -0.141, "structure_is_from": "the Materials Project"}, {"formula": "Se", "share_of_atoms": 0.045}], "energy_above_that_mixture_meV_per_atom": 14}, "structure": {"cell": {"a": 6.439, "b": 11.205, "c": 7.258, "beta": 106.61}, "sites": [["Na", "4g", 0, 0.1628, 0], ["Cr", "4h", 0, 0.3325, 0.5], ["As", "2c", 0, 0, 0.5], ["Se", "4i", 0.2772, 0, 0.2989], ["Se", "8j", 0.2354, 0.1713, 0.7005]], "relaxed_in": "r²SCAN", "before_relaxation": {"source": "a calculated one from the Alexandria database", "space_group": "C2/m", "cell": {"a": 6.476, "b": 11.281, "c": 7.331, "beta": 106.47}, "sites": [["Na", "4g", 0, 0.162, 0], ["Cr", "4h", 0, 0.3327, 0.5], ["As", "2c", 0, 0, 0.5], ["Se", "4i", 0.2815, 0, 0.3018], ["Se", "8j", 0.2354, 0.1728, 0.6973]]}}, "notes_on_the_results": {"notes": ["Through its 6 Se, Na shares edges with 3 Na, 4 Cr and 2 As, and corners with 4 Cr and 2 As. Through its 6 Se, Cr shares edges with 4 Na, 3 Cr and 3 As, and corners with 4 Na. Through its 6 Se, As shares edges with 4 Na and 6 Cr, and corners with 4 Na.", "The formation energy is relative to bcc Na, antiferromagnetic bcc Cr, black As (not its usual form) and trigonal Se.", "The magnetic order is undecided, since the lowest states are too close to rank with confidence.", "The gap depends on the order: in r²SCAN and on the same k-points, another state, with opposed spins and no net moment, has a gap that is 0.05 eV wider.", "The band gap runs from the top of the valence bands at a point near k = (0.07, 0.33, 0.15) in the minority spin to the bottom of the conduction bands at a point near k = (0.6, 0, −0.5) in the other. The least direct gap within one spin lies at Γ. Here k is in the reciprocal axes of the conventional cell.", "Without a U, the gap in r²SCAN of a compound with moments on an open d shell can be several times too narrow."]}, "run_times": {"relaxation_and_ground_state": ["The learned potential PET-OMat, first guess at the structure, which DFT may not use (11 atoms): 8 s on 4 vCPUs (Intel Xeon).", "r²SCAN single point, 6 runs (11 atoms): from 7 s (48 k-points, light settings) to 27 s (48 k-points, spin-polarised, light settings) on 4 vCPUs, summing to 1.7 min.", "r²SCAN single point, 16 runs (spin-polarised): from 5 s (22 atoms, 32 k-points, light settings) to 21 s (44 atoms, 40 k-points) on 16 vCPUs, summing to 2.9 min.", "r²SCAN relaxation (11 atoms, 100 k-points, spin-polarised, 5 steps): 19 s on 16 vCPUs (Intel Xeon).", "r²SCAN single point with band energies, 2 runs (11 atoms, 160 k-points, spin-polarised): 12 s (bands at 44 k-points) and 19 s (bands at 162 k-points) on 16 vCPUs (AMD EPYC).", "Together these used 66 vCPU-minutes."]}}